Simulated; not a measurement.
{"formula": "Mg2CoWO6", "space_group": "R3", "property": "refractive index and optical absorption", "method": {"name": "r²SCAN+U by independent particles, moved to HSE06's gap, without excitons, local fields, phonons or spin–orbit coupling", "program": "dft", "known_error": "We have no test on magnets, and in our tests on 54 other crystals with direct gaps over 1.2 eV, it missed the refractive index measured below the gap by 3% on average."}, "notes": ["In a magnet one shift for all transitions is crude, and those within an ion's own shell, which colour many such crystals, are missing. If p, d or f levels of W form a band edge, spin–orbit coupling mixes them, which can brighten a weak or forbidden transition, though not one that parity forbids, and can shrink the spread between polarisations.", "Spin–orbit coupling, which is left out, narrows the band gap by an estimated 0.08 eV, and may move the onsets by as much.", "The onsets share the error of HSE06's gap. In our tests on 44 magnetic insulators of 3d metals, HSE06 missed the measured gap, mostly an edge of absorption, by 0.7 eV on average, and was usually too wide.", "The remaining notes are on the crystal's structure and ground state.", "In our tests on oxides, the gap in r²SCAN with a U missed measured ones by 0.5 eV on average, and was about as often too wide as too narrow.", "r²SCAN+U can choose the wrong magnetic order, or give one to a crystal that really has none."], "structure": {"cell": {"a": 5.14, "c": 13.889}, "sites": [["Mg", "3a", 0, 0, 0], ["Mg", "3a", 0, 0, 0.5012], ["Co", "3a", 0, 0, 0.2165], ["W", "3a", 0, 0, 0.7052], ["O", "9b", 0.0286, 0.6963, 0.7701], ["O", "9b", 0.0439, 0.3744, 0.2775]], "relaxed_in": "r²SCAN+U (U = 2.3 eV on Co and 3 eV on W)", "starting_structure": "a calculated one from the Alexandria database"}, "values": {"refractive_index_at_long_wavelengths": 2.11, "electronic_permittivity": 4.44, "refractive_index_at_589_nm": 2.19, "refractive_index_at_589_nm_by_polarisation": {"across c": 2.2, "along c": 2.17}, "birefringence_at_long_wavelengths": 0.026, "birefringence_at_589_nm": 0.027, "abbe_number": 18, "onset_of_direct_absorption_at_1_per_μm_eV": 3.69, "onset_above_band_gap_eV": 0.16, "onset_of_direct_absorption_at_10_per_μm_eV": 3.96, "direct_absorption_at_589_nm_per_μm": 0, "efficiency_of_an_ideal_solar_cell_0.5_μm_thick_by_direct_absorption_percent": 0.7}, "ground_state": {"method": "r²SCAN+U", "program": "dft", "energy_above_hull_meV_per_atom": 30, "magnetic_order": "antiferromagnetic"}, "notes_on_the_results": {"notes": ["Every transition is moved up by 0.71 eV, which makes the least direct gap 3.55 eV, as in HSE06. The band gap in HSE06 is 3.53 eV, and without phonons nothing is absorbed between the two.", "The transition across r²SCAN+U's least direct gap is weak: its Kane energy 2|p|²/m is 0.02 eV, as a mean over polarisations (0.03 across c and 0.02 along c). The first transition at that point whose mean Kane energy is 1 eV or more lies 2.82 eV higher.", "Some polarisation reaches 1 per μm at 3.68 eV, and at 3.76 eV all of them do, a spread of 0.08 eV. By axis, it is first reached at 3.68 eV across c and 3.76 eV along c.", "Up to 11 eV, the mean ε₂, smoothed, has peaks of 3.6 at 4.4 eV, 5.7 at 6.1 eV and 4.2 at 10.3 eV."]}, "run_times": {"this_property": ["HSE06 single point (20 atoms, 32 k-points, spin-polarised): 26 s on 16 vCPUs (AMD EPYC).", "r²SCAN+U single point with independent-particle optics, 2 runs (20 atoms, 256 k-points, spin-polarised): 31 s (1 k-point for the optics, 50 empty bands) and 15 min (71 empty bands) on 16 vCPUs (AMD EPYC).", "Together these used 4.3 vCPU-hours."]}}